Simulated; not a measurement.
{"material": "amorphous Zr₇₃Si₂₇", "nominal_atomic_percent": {"Si": 27.0, "Zr": 73.0}, "how_its_cells_were_made": "The learned potential PET-MAD-S 1.6 cooled 6 melts of about 100 atoms (starting temperature 2400 to 2800 K) at 27 to 31 K/ps, with its pressure corrected to DFT's, to 45% of their starting temperature, and then to 300 K in a few ps. VASP, in r²SCAN at one k-point, without spin, then relaxed each glass's atoms and volume at 0 K. So fast a quench leaves more disorder than a real glass has, and the composition may really crystallise or unmix.", "cells": 6, "density": {"method": "The volume that VASP's r²SCAN gave after the learned potential's quench.", "known_error": "Against 31 measured amorphous metals it was 3% high on average, and its root-mean-square error in a change was 9%.", "g_per_cm3": 5.98}, "resistivity": {"method": "Calculated by the Kubo–Greenwood formula, in r²SCAN without spin, by our plane-wave PAW DFT code, at 500 eV on a shifted 3×3×3 mesh. The formula's delta function is broadened to a half-width of 0.1 eV at 1/e of its height. The cells' conductivities are averaged over the axes and then over the cells. The structure is VASP's relaxed one, with no thermal motion, so the temperature enters only by the Fermi function. Spin–orbit coupling, localisation beyond the cell, and a real sample's impurities, voids and surfaces are left out.", "known_error": "It narrowly missed our bar on 93 measured amorphous metals with under 40% of Mn, Fe and Co. It was about 10% low on average, and the root-mean-square error of the logarithm was 26% (32% among films), against 53% for one constant. By a split made afterwards, the 71 that are based on transition metals give 21% against 28%, with 83% of clearly different pairs in the right order, where our bar is 85%. All ten that measure over 300 µΩ cm came out at 0.4 to 0.7 of that. Only one of the 93 held nitrogen, and none was a boride or phosphide of an early transition metal.", "numerical_tests": "In tests on other cells, a 4×4×4 mesh moved seven resistivities by −2 to +7%. In PBEsol, 200 atoms moved three glasses' by about 1%, and raised a better conductor's by 19%. Our own sum on VASP's matrix elements agreed within 3% in three cells, in r²SCAN and PBEsol.", "at_300_k_microohm_cm": 178.0, "its_standard_error_over_the_cells": 2.0, "by_cell_microohm_cm": {"1": 183.0, "2": 179.0, "3": 167.0, "4": 184.0, "5": 180.0, "6": 176.0}, "at_other_broadenings_microohm_cm": {"0.05 eV": 184.0, "0.2 eV": 177.0, "0.4 eV": 175.0}, "notes_on_the_results": {"cautions": ["Among the checked alloys that were calculated at 100 to 200 µΩ cm, one constant did as well as this method (22%), so a small difference from another such alloy may not be real."]}}, "thermal_conductivity": {"method": "The electrons' part is from the same Kubo–Greenwood sums, in r²SCAN without spin, by our plane-wave PAW DFT code. The vibrations' part is by the harmonic theory of Allen and Feldman, in r²SCAN without spin, by our plane-wave PAW DFT code. That relaxed the atoms of cells 1 and 2 again, and found the force constants by perturbation theory, at 500 eV and Γ with the levels smeared by 0.2 eV. They were interpolated to 4×4×4 wavevectors, and the theory's delta function was given a standard deviation of 0.53 meV. The structure is frozen at every temperature. Anharmonicity and the long free paths of sound waves are left out.", "known_error": "It failed our check on 17 totals from laboratories, with a root-mean-square error of the logarithm of 44%, against 42% for a guess from one resistivity for all. Without one paper's three Fe–Sn films, whose values are indirect, those are 27 and 39%. By a split made afterwards, the seven non-magnetic ones, all bulk glasses of Zr or Pd, give 9 and 15%, but are too few to judge by. The electrons' part has the resistivity's error. In five non-magnetic glasses the vibrations' part was 0.4 to 0.8 of what the measured total leaves after the Wiedemann–Franz law. Only room temperature was compared.", "cautions": ["Some of these results are doubtful; see the notes after them."], "total_at_300_k_w_per_m_k": 4.62, "electrons_part_at_300_k_w_per_m_k": 4.09, "their_lorenz_number_v2_per_k2": 2.43e-08, "vibrations_part_at_300_k_w_per_m_k": 0.52, "total_by_temperature_w_per_m_k": {"100 K": 1.8, "150 K": 2.54, "200 K": 3.24, "250 K": 3.93, "300 K": 4.62, "400 K": 5.98, "500 K": 7.35, "600 K": 8.72}, "notes_on_the_results": {"cautions": ["In cells 1 and 2, some interpolated modes away from Γ are imaginary, and are left out."]}}, "thermopower": {"method": "The same Kubo–Greenwood sums, in r²SCAN without spin, by our plane-wave PAW DFT code.", "known_error": "It isn't converged in the mesh or the broadening, and halving or doubling that flipped its sign in about a third of 270 alloys. In three papers' nine glasses, eight of them based on Ca or Ga, its sign was right, and its root-mean-square error was 4 µV/K, against 6 for guessing zero. It didn't follow their changes with composition.", "at_300_k_microvolt_per_k": 1.9, "its_standard_error_over_the_cells": 0.5, "at_other_broadenings_microvolt_per_k": {"0.05 eV": 2.2, "0.2 eV": 1.5}}, "density_of_states": {"method": "Our sums over the same levels, in r²SCAN without spin, by our plane-wave PAW DFT code, each broadened by exp(−x²/s²) with s = 0.15 eV, and counting both spins.", "known_error": "It wasn't checked against measurements. A measured Sommerfeld coefficient is larger than the bare one, by the electrons' coupling to vibrations and spins.", "at_the_fermi_level_per_ev_and_atom": 0.85, "bare_sommerfeld_coefficient_mj_per_k2_and_mole_of_atoms": 2.0, "by_depth_below_the_fermi_level_per_ev_and_atom": {"0.5 eV": 1.02, "1 eV": 1.07, "1.5 eV": 0.91, "2 eV": 0.73, "2.5 eV": 0.78, "3 eV": 0.61, "3.5 eV": 0.51, "4 eV": 0.49, "4.5 eV": 0.37, "5 eV": 0.0, "5.5 eV": 0.0, "6 eV": 0.0, "6.5 eV": 0.0, "7 eV": 0.06, "7.5 eV": 0.09, "8 eV": 0.47}}, "thermodynamics": {"method": "Our harmonic sums over the modes of cells 1 and 2, in r²SCAN without spin, by our plane-wave PAW DFT code, at constant volume and with no part for electrons or spins.", "known_error": "They weren't checked against measurements. They leave out anharmonicity, expansion, the glass transition and the configurational entropy.", "heat_capacity_j_per_g_k": {"100 K": 0.202, "150 K": 0.257, "200 K": 0.286, "250 K": 0.302, "300 K": 0.311, "400 K": 0.322, "500 K": 0.326, "600 K": 0.329}, "vibrational_entropy_at_300_k_j_per_k_and_mole_of_atoms": 32.6, "zero_point_energy_mev_per_atom": 33.7}, "run_times": ["r²SCAN ground state and Kubo–Greenwood sums in our DFT code, 6 runs (100 atoms): 236 to 311 s each on 16 vCPUs (AMD EPYC).", "r²SCAN relaxation, perturbation theory and Allen–Feldman sums in our DFT code, 2 runs (100 atoms): 3,022 to 3,085 s each on 16 vCPUs (AMD EPYC)."]}